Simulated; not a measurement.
{"formula": "BaSc2(SeO3)4", "space_group": "P-1", "property": "Raman spectrum", "method": {"name": "harmonic modes at Γ, from force constants, Born charges and Raman tensors by perturbation theory in r²SCAN, with Placzek's formula for a powder's areas at 532 nm and 300 K, off resonance", "program": "The DFT code, with our own scripts for the modes, their symmetries and their areas", "known_error": "In our tests on 40 insulators, half of 110 measured Raman lines were met within 1.4%, and nine in ten within 7%; the line of largest area was the one that is measured strongest in 8 of 10 crystals (whose spectra we took from memory), and no efficiency was set against a measured one."}, "notes": ["Strongest means of largest area. Widths aren't calculated, and a narrow line may stand taller.", "Only a few kinds of bond are examined in naming a mode's motion, so it may also stretch others.", "Wavevectors q are in the reciprocal axes of the conventional cell.", "The remaining notes are on the crystal's structure and ground state.", "The gap in r²SCAN is typically 20 to 30% too narrow, by our tests."], "caution": "Some of these results are doubtful; see the notes after them.", "structure": {"cell": {"a": 5.374, "b": 7.079, "c": 7.975, "alpha": 85.67, "beta": 89.52, "gamma": 85}, "sites": [["Ba", "1a", 0, 0, 0], ["Sc", "1b", 0, 0, 0.5], ["Sc", "1e", 0.5, 0.5, 0], ["Se", "2i", 0.0063, 0.5479, 0.735], ["Se", "2i", 0.4766, 0.1992, 0.687], ["O", "2i", 0.0231, 0.7119, 0.5721], ["O", "2i", 0.16, 0.6424, 0.8936], ["O", "2i", 0.2459, 0.9359, 0.2999], ["O", "2i", 0.2744, 0.03, 0.6782], ["O", "2i", 0.2976, 0.4155, 0.2095], ["O", "2i", 0.4368, 0.241, 0.895]], "relaxed_in": "r²SCAN", "starting_structure": "a calculated one from the Open Quantum Materials Database"}, "values": {"lines_allowed_by_symmetry": 24, "strongest_line_cm-1": 882, "strongest_line_percent_of_area": 15, "strongest_line_efficiency_1e-9_per_cm_per_sr": 120, "total_efficiency_1e-9_per_cm_per_sr": 790, "lines": [{"frequency_cm-1": 78, "symmetry": "Ag", "area_percent_of_strongest": 26, "kinetic_energy_and_motion": "Se 54%, O 46%; shifts SeO₃ groups"}, {"frequency_cm-1": 98, "symmetry": "Ag", "area_percent_of_strongest": 31, "kinetic_energy_and_motion": "O 74%, Se 26%; turns SeO₃ groups"}, {"frequency_cm-1": 109, "symmetry": "Ag", "area_percent_of_strongest": 13, "kinetic_energy_and_motion": "Se 52%, O 48%; shifts SeO₃ groups"}, {"frequency_cm-1": 122, "symmetry": "Ag", "area_percent_of_strongest": 9, "kinetic_energy_and_motion": "Se 54%, O 46%; shifts SeO₃ groups"}, {"frequency_cm-1": 127, "symmetry": "Ag", "area_percent_of_strongest": 12, "kinetic_energy_and_motion": "Se 63%, O 37%; shifts SeO₃ groups"}, {"frequency_cm-1": 151, "symmetry": "Ag", "area_percent_of_strongest": 19, "kinetic_energy_and_motion": "Se 67%, O 33%; shifts SeO₃ groups"}, {"frequency_cm-1": 164, "symmetry": "Ag", "area_percent_of_strongest": 2, "kinetic_energy_and_motion": "O 57%, Se 43%; shifts SeO₃ groups"}, {"frequency_cm-1": 201, "symmetry": "Ag", "area_percent_of_strongest": 21, "kinetic_energy_and_motion": "O 76%, Se 24%; turns SeO₃ groups"}, {"frequency_cm-1": 221, "symmetry": "Ag", "area_percent_of_strongest": 9, "kinetic_energy_and_motion": "O 74%, Se 26%; turns SeO₃ groups"}, {"frequency_cm-1": 241, "symmetry": "Ag", "area_percent_of_strongest": 8, "kinetic_energy_and_motion": "O 80%, Se 20%; turns SeO₃ groups"}, {"frequency_cm-1": 281, "symmetry": "Ag", "area_percent_of_strongest": 59, "kinetic_energy_and_motion": "O 96%; turns SeO₃ groups"}, {"frequency_cm-1": 308, "symmetry": "Ag", "area_percent_of_strongest": 10, "kinetic_energy_and_motion": "O 90%; turns SeO₃ groups"}, {"frequency_cm-1": 353, "symmetry": "Ag", "area_percent_of_strongest": 6, "kinetic_energy_and_motion": "O 91%; bends SeO₃ groups"}, {"frequency_cm-1": 394, "symmetry": "Ag", "area_percent_of_strongest": 16, "kinetic_energy_and_motion": "O 87%; bends SeO₃ groups"}, {"frequency_cm-1": 411, "symmetry": "Ag", "area_percent_of_strongest": 41, "kinetic_energy_and_motion": "O 92%; bends SeO₃ groups"}, {"frequency_cm-1": 427, "symmetry": "Ag", "area_percent_of_strongest": 17, "kinetic_energy_and_motion": "O 90%; bends SeO₃ groups"}, {"frequency_cm-1": 464, "symmetry": "Ag", "area_percent_of_strongest": 11, "kinetic_energy_and_motion": "O 82%, Se 18%; bends SeO₃ groups"}, {"frequency_cm-1": 524, "symmetry": "Ag", "area_percent_of_strongest": 24, "kinetic_energy_and_motion": "O 83%, Se 17%; bends SeO₃ groups"}, {"frequency_cm-1": 687, "symmetry": "Ag", "area_percent_of_strongest": 33, "kinetic_energy_and_motion": "O 83%, Se 17%; stretches Se–O antisymmetrically"}, {"frequency_cm-1": 720, "symmetry": "Ag", "area_percent_of_strongest": 51, "kinetic_energy_and_motion": "O 84%, Se 16%; stretches Se–O antisymmetrically"}, {"frequency_cm-1": 726, "symmetry": "Ag", "area_percent_of_strongest": 38, "kinetic_energy_and_motion": "O 83%, Se 17%; stretches Se–O antisymmetrically"}, {"frequency_cm-1": 829, "symmetry": "Ag", "area_percent_of_strongest": 77, "kinetic_energy_and_motion": "O 87%; stretches Se–O"}, {"frequency_cm-1": 847, "symmetry": "Ag", "area_percent_of_strongest": 18, "kinetic_energy_and_motion": "O 91%; stretches Se–O"}, {"frequency_cm-1": 882, "symmetry": "Ag", "area_percent_of_strongest": 100, "kinetic_energy_and_motion": "O 91%; stretches Se–O"}], "optical_modes_by_where_symmetry_allows_them": {"Raman": "24Ag", "infrared": "30Au"}, "mean_electronic_permittivity": 3.34}, "ground_state": {"method": "r²SCAN", "program": "dft", "energy_above_hull_meV_per_atom": 0, "magnetic_order": "none"}, "notes_on_the_results": {"notes": ["The line at 829 cm⁻¹ is 77% as strong as the strongest, so the calculation's error could make them change places.", "In the vibration at 882 cm⁻¹, with the largest move of an atom taken as 0.1 Å, the first-order changes of length include +0.01 to +0.11 Å for Se–O (1.68 to 1.72 Å long, and changing most at 1.68), −0.09 to −0.01 Å for Sc–O (2.07 to 2.16 Å long, and changing most at 2.07) and −0.02 to 0.00 Å for Ba–O (2.73 to 3.09 Å long, and changing most at 2.73).", "For the three strongest lines, the sites with at least 15% of the kinetic energy are: O1 (41%), O4 (25%) and O3 (18%) in the Ag line at 882 cm⁻¹; O6 (35%), O1 (23%) and O5 (16%) in the Ag line at 829 cm⁻¹; O1 (54%) and O2 (23%) in the Ag line at 281 cm⁻¹. An element's sites are numbered in the structure's order.", "Its harmonic spectrum, by frozen waves, has a mode of 16i cm⁻¹ at q = (0, 0, 1/2), so the crystal may distort at 0 K, and all of this is for the undistorted structure."]}, "run_times": {"this_property": ["r²SCAN DFPT Γ-point phonons, permittivity and Born charges with their ground state (19 atoms, 36 k-points, further k-points of its own for the field's response): 62 s on 16 vCPUs (AMD EPYC).", "r²SCAN DFPT Raman tensors and χ⁽²⁾ with their ground state (19 atoms, 18 k-points, 36-point k-mesh for the density and further k-points of its own for the field's response): 97 s on 16 vCPUs (AMD EPYC).", "Together these used 42 vCPU-minutes."]}}